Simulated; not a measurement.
{"material": "amorphous Si₈₂Al₁₈ oxynitride with 67% N", "nominal_atomic_percent": {"Al": 7.41, "N": 39.44, "O": 19.42, "Si": 33.73}, "how_its_cells_were_made": "The learned potential PET-MAD-S 1.6 cooled 6 melts of about 100 atoms (starting temperature 3600 to 4200 K) at 79 to 92 K/ps, with its pressure corrected to DFT's, to 45% of their starting temperature, and then to 300 K in a few ps. VASP, in r²SCAN+rVV10 without spin, then relaxed each glass's atoms and volume at 0 K. Springs kept the hot anions from pairing. So fast a quench leaves more disorder than a real glass has, and the composition may really crystallise or unmix.", "cell": "Number 5 of 6. One cell's values scatter about the glass's.", "atoms_in_the_cell": {"Al": 7, "N": 39, "O": 20, "Si": 34}, "structure": {"method": "A learned potential's quench, last relaxed in r²SCAN+rVV10 by our DFT code.", "cubic_cell_side_angstrom": 10.525, "positions_angstrom": {"Al": [[8.79, 9.77, 3.66], [3.43, 7.2, 1.38], [3.58, 10.06, 1.82], [3.54, 5.52, 8.25], [6.58, 1.44, 8.31], [3.93, 9.43, 4.7], [6.11, 8.37, 0.18]], "N": [[1.78, 5.77, 8.86], [8.17, 2.68, 1.26], [2.71, 8.02, 10.38], [5.88, 4.51, 1.52], [4.27, 2.34, 5.32], [2.39, 0.91, 6.68], [1.29, 4.58, 2.71], [4.33, 0.31, 3.43], [6.6, 6.31, 3.44], [0.01, 10.07, 3.26], [0.19, 10.41, 7.15], [10.46, 9.3, 10.44], [4.96, 9.26, 9.4], [8.71, 6.71, 5.23], [0.75, 7.79, 6.64], [3.57, 0.69, 0.43], [9.96, 2.31, 3.39], [10.15, 5.42, 7.13], [2.15, 9.33, 4.96], [7.61, 0.59, 3.21], [8.89, 8.59, 7.95], [7.68, 3.18, 8.77], [9.33, 1.5, 9.69], [1.41, 1.16, 9.27], [5.15, 4.93, 9.23], [5.53, 9.7, 1.39], [7.42, 5.95, 7.71], [0.77, 6.69, 1.07], [7.68, 7.84, 9.97], [2.16, 8.89, 2.1], [1.84, 1.87, 3.64], [7.04, 3.27, 3.41], [0.46, 7.39, 3.84], [10.05, 4.34, 10.34], [4.88, 7.91, 5.22], [10.41, 2.54, 7.36], [8.05, 0.79, 7.29], [0.88, 1.1, 1.15], [4.88, 4.95, 4.47]], "O": [[2.49, 9.18, 7.96], [5.65, 1.74, 1.74], [2.47, 3.21, 0.44], [3.96, 7.16, 3.02], [3.73, 3.21, 2.74], [5.97, 3.91, 6.81], [4.13, 7.37, 7.87], [3.44, 5.36, 1.05], [6.36, 0.95, 9.94], [4.93, 1.61, 7.84], [10.23, 6.93, 9.26], [0.79, 3.95, 5.22], [5.13, 6.96, 0.59], [3.49, 4.65, 6.77], [9.18, 9.22, 5.41], [8.64, 4.01, 5.93], [9.23, 5.74, 2.78], [6.49, 8.48, 7.32], [8.27, 8.28, 2.99], [4.57, 10.05, 6.32]], "Si": [[9.1, 9.97, 6.96], [0.66, 6.55, 7.8], [8.19, 6.78, 3.55], [8.56, 5.58, 6.47], [0.31, 6.09, 2.63], [0.54, 1.05, 2.81], [10.25, 3.89, 6.42], [1.57, 9.5, 6.61], [4.62, 3.97, 5.85], [0.81, 3.28, 3.77], [6.15, 4.68, 3.32], [4.01, 1.17, 6.63], [6.6, 3.02, 1.66], [5.02, 6.66, 4.14], [2.22, 1.63, 0.14], [9.31, 8.33, 9.59], [7.49, 7.62, 8.22], [8.95, 2.02, 8.09], [1.24, 8.92, 3.58], [2.69, 4.05, 1.8], [6.55, 4.5, 8.22], [8.33, 2.23, 2.98], [5.06, 0.14, 10.38], [10.14, 7.64, 5.35], [3.55, 1.94, 3.81], [1.25, 8.36, 0.66], [0.5, 5.63, 10.15], [3.49, 8.55, 9.02], [0.1, 0.55, 10.25], [8.97, 3.09, 10.35], [6.01, 0.38, 2.57], [5.05, 5.33, 0.35], [5.0, 8.41, 6.79], [1.08, 1.29, 7.6]]}}, "density": {"method": "The volume that VASP's r²SCAN+rVV10 gave after the learned potential's quench.", "known_error": "It was 4% from the measured density (root mean square) in 45 oxide glasses and dense films.", "g_per_cm3": 2.86}, "thermal_conductivity": {"method": "Calculated by the harmonic theory of Allen and Feldman, in r²SCAN+rVV10 without spin, by our plane-wave PAW DFT code. That relaxed the cell's atoms again at its volume, to 0.003 eV/Å, and found its force constants by perturbation theory, at 500 eV and Γ. They were interpolated to 4×4×4 wavevectors, with the long-ranged forces of the Born charges. A mode's diffusivity sums its couplings to the others by the heat flux, and we gave that sum's delta function a Gaussian's standard deviation of 1.7 meV, which is four spacings of the lower half of the modes. The modes have Bose–Einstein statistics, and the structure is frozen at every temperature. Anharmonicity, the long free paths of sound waves, any electrons' heat and a film's interfaces are left out.", "known_error": "It usually reads low, and it failed its check on films. For about 55 bulk oxide glasses at room temperature, it gave a median 0.8 of the measured value, and 0.65 to 1.1 for eight in ten. About a quarter of those were measured as diffusivities, which we multiplied by our own heat capacities. For 19 oxide and nitride films the median was 0.8 too, but that range was 0.5 to 1.6, and it predicted the changes between one laboratory's films no better than assuming none. In–Zn and In–Ga–Zn oxides read 0.45 to 0.75, and no oxide of Hf or Zr could be checked. Other temperatures are nearly unchecked, and the cold values can be much lower still, as Si₃N₄'s was at 100 K.", "cautions": ["Some of these results are doubtful; see the notes after them."], "at_300_k_w_per_m_k": 1.3, "along_x_y_and_z_at_300_k_w_per_m_k": [1.27, 1.34, 1.3], "by_temperature_w_per_m_k": {"100 K": 0.488, "150 K": 0.781, "200 K": 1.01, "250 K": 1.18, "300 K": 1.3, "400 K": 1.47, "500 K": 1.57, "600 K": 1.64}, "notes_on_the_results": {"cautions": ["In this cell, halving or doubling the Gaussian changes the value at 100 K by 13%."]}}, "dielectric_response": {"method": "Perturbation theory in r²SCAN+rVV10 by our DFT code, on a shifted 2×2×2 mesh, with the ions' part from the harmonic modes at Γ. One soft mode can dominate that part in a cell.", "known_error": "These weren't themselves checked against measurements. In 356 oxide cells both constants were a median 2% above those of a method in VASP, whose static constant erred by about 25% against measured oxides. That one was 1.6 to 1.8 times too high for five of nine films with much La or Zr, and only 0.4 to 0.6 of the four highest measured constants, those of Nb₂O₅, SrTa₂O₆, LaLuO₃ and a bismuth borate.", "electronic_dielectric_constant": 3.48, "static_dielectric_constant": 7.66, "mean_born_charges_e": {"Al": 2.78, "N": -2.31, "O": -1.97, "Si": 3.24}}, "run_times": ["r²SCAN+rVV10 relaxation, perturbation theory with a field and Allen–Feldman sums in our DFT code (100 atoms): 369 s on 16 vCPUs (AMD EPYC)."]}